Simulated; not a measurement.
{"formula": "BaSnO3", "space_group": "Pm-3m", "property": "elastic stiffness", "method": {"name": "r²SCAN, from the stresses under strains of about 1% with the atoms relaxed, at 0 K", "program": "dft", "known_error": "In our tests of r²SCAN on semiconductors and insulators without moments, the bulk modulus was typically 6% from the measured one (167 crystals), and the shear modulus 4%, mostly too high (57)."}, "notes": ["The constants are the independent ones, in Voigt's notation.", "The first three moduli are a polycrystal's, as Hill's means of Reuss's and Voigt's bounds, and they give the sound speeds and the Debye temperature. The hydrostatic bulk modulus is a single crystal's, in the limit of zero pressure. The minimum conductivity is Cahill's estimate of what vibrations alone would carry in the same solid fully disordered, at high temperature, and isn't the crystal's.", "An elastically stable crystal can still have unstable vibrations.", "The values leave out spin–orbit coupling.", "The remaining notes are on the crystal's structure and ground state.", "The gap of an oxide of Zn, Cd, In or tetravalent Sn in r²SCAN is often half the real one."], "structure": {"cell": {"a": 4.131}, "sites": [["Ba", "1a", 0, 0, 0], ["Sn", "1b", 0.5, 0.5, 0.5], ["O", "3c", 0, 0.5, 0.5]], "relaxed_in": "r²SCAN", "starting_structure": "a calculated one from the Open Quantum Materials Database"}, "values": {"bulk_modulus_GPa": 159, "shear_modulus_GPa": 103, "young_modulus_GPa": 253, "poisson_ratio": 0.23, "elastically_stable": true, "elastic_constants_GPa": {"C11": 293, "C12": 91.6, "C44": 104}, "density_g_per_cm3": 7.16, "hydrostatic_bulk_modulus_GPa": 159, "bulk_modulus_bounds_GPa": [159, 159], "shear_modulus_bounds_GPa": [103, 103], "universal_anisotropy_index": 0.0, "bulk_over_shear_modulus": 1.54, "young_moduli_along_x_y_z_GPa": [249, 249, 249], "linear_compressibilities_along_x_y_z_per_TPa": [2.1, 2.1, 2.1], "longitudinal_sound_speed_km_per_s": 6.42, "transverse_sound_speed_km_per_s": 3.79, "mean_sound_speed_km_per_s": 4.2, "debye_temperature_K": 517, "minimum_lattice_thermal_conductivity_W_per_m_K": 1.3}, "measured": ["The measured bulk modulus is 176 GPa, at room temperature, by x-ray diffraction under pressure, on a powder (Phelan et al., Journal of Solid State Chemistry, 2018).", "The measured isotropic Young's modulus is 244 GPa, at 95% of the theoretical density, on a polycrystal (Maekawa et al., Journal of Alloys and Compounds, 2005).", "The measured longitudinal speed of sound is 6.37 km/s, at 95% of full density, at room temperature, by ultrasonic pulse-echo, on a polycrystal (Maekawa, thesis, 2008).", "The measured transverse speed of sound is 3.81 km/s, at 95% of the theoretical density, at room temperature, by ultrasonic pulse-echo, on a sintered polycrystal (Maekawa, thesis, 2008).", "The measured Debye temperature is 522 K, at 95% of full density, from the speeds of sound, on a polycrystal (Maekawa, thesis, 2008).", "A bulk modulus that is fitted to volumes under pressure depends on how fast the fit lets it rise with pressure, and can be off by several per cent. At room temperature it also tends to lie below its value at 0 K.", "Crystals usually soften as they warm, so a modulus that is measured at room temperature tends to lie below the true one at 0 K.", "Measured: Debye temperature 497 K (single crystal, calorimetric, flux-grown, undoped).", "Measured: Poisson's ratio 0.22 (cubic, ceramic).", "Measured: bulk modulus 145.87 GPa (ceramic, 298 K, 95% dense, derived from measured E and G).", "Measured: bulk modulus 146 GPa (cubic, ceramic).", "Measured: density 7.23 g/cm³ (cubic perovskite, calculated from measured lattice constant).", "Measured: density 7.24 g/cm³ (cubic, 298 K).", "Measured: density 7.24 g/cm³.", "Measured: longitudinal speed of sound 6373 m/s (cubic, ceramic, ultrasonic pulse-echo).", "Measured: longitudinal speed of sound 6.373 km/s (polycrystal, 95% dense, ultrasonic pulse-echo).", "Measured: longitudinal speed of sound 6373 m/s (ceramic, 95% dense, ultrasonic pulse-echo).", "Measured: shear modulus 99.9 GPa (cubic, ceramic).", "Measured: shear modulus 99.9 GPa (polycrystal, 95% dense, ultrasonic pulse-echo).", "Measured: shear modulus 99.9 GPa (cubic, ceramic, 298 K, about 95% dense).", "Measured: transverse speed of sound 3.82 km/s (polycrystal, 95% dense, 295 K, ultrasonic pulse-echo).", "Measured: transverse speed of sound 3333 m/s, or 3.333 km/s (cubic, single crystal, 298 K)."], "ground_state": {"method": "r²SCAN", "program": "dft", "energy_above_hull_meV_per_atom": 0, "magnetic_order": "none"}, "notes_on_the_results": {"notes": ["The remaining notes are on the crystal's structure and ground state.", "The crystal's relaxation began in space group Imma with 10 atoms in the primitive cell, and ended within 0.03 Å of the higher symmetry of space group Pm-3m."]}, "run_times": {"this_property": ["r²SCAN relaxation in a fixed cell for the elastic constants, 2 runs (5 atoms, 256 k-points, 1 step): 8 s each on 4 vCPUs (AMD EPYC)."]}}